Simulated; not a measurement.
{"formula": "NiPd2Te6", "space_group": "P-31m", "property": "one free layer's structure and bands, and the energy to peel it off the crystal", "method": {"name": "r²SCAN+rVV10, with HSE06 for the gap that is marked so", "program": "dft", "known_error": "In our tests its exfoliation energies lay within the wide scatter of measurements for three crystals and 35% under the one measurement for a fourth, the gaps of 11 monolayers were on average a fifth narrower than tunnelling spectra give on a substrate (which itself narrows them), and the ionisation energies of three dichalcogenides were within 0.15 eV of the usual values on a substrate, so that with the narrow gaps their affinities came out 0.4 to 0.6 eV too large, while wide-gap BN's ionisation energy was 1.5 eV too small. Those tests were all without HSE06."}, "notes": ["Energies are for each Å² that the layer has in the crystal.", "The layer's other figures leave out spin–orbit coupling.", "The shortest contact between the crystal's layers is Te–Te.", "The layer was relaxed with about 14 Å of vacuum between its images, keeping its symmetry, and wasn't tested for distortions or unstable vibrations. Its cell is converged to about 0.3% by its stress, with any steps made between relaxations in fixed cells.", "The space group and the ground state are the bulk crystal's, as are the sizes of the errors in the later notes, though their warnings about the method hold for the layer too."], "caution": "Some of these results are doubtful; see the notes after them.", "structure": {"free_layer": {"layer_group_in_its_standard_setting": "p-31m", "cell": {"a": 6.758, "b": 6.758, "gamma": 120.0}, "columns": ["element", "x", "y", "height_Å"], "atoms": [["Ni", 0.0, 0.0, 0.0], ["Pd", 0.3333, 0.6667, 0.0], ["Pd", 0.6667, 0.3333, 0.0], ["Te", 0.0, 0.3194, -1.376], ["Te", 0.3194, 0.0, -1.376], ["Te", 0.6806, 0.6806, -1.376], ["Te", 0.0, 0.6806, 1.376], ["Te", 0.3194, 0.3194, 1.376], ["Te", 0.6806, 0.0, 1.376]], "relaxed_in": "r²SCAN+rVV10"}, "bulk_crystal": {"cell": {"a": 6.917, "c": 5.194}, "sites": [["Ni", "1a", 0, 0, 0], ["Pd", "2c", "1/3", "2/3", 0], ["Te", "6k", 0.3205, 0, 0.2581]], "relaxed_in": "r²SCAN+rVV10", "starting_structure": "a guess, made by putting other elements into another crystal's structure, and relaxing or resizing it with learned potentials"}}, "values": {"exfoliation_energy_meV_per_Å2": 37.8, "exfoliation_energy_meV_per_atom": 174, "layer_band_gap_eV": 0.06, "layer_gap_is_direct": false, "layer_least_direct_gap_eV": 0.27, "layer_valence_top_at": "Γ", "layer_conduction_bottom_at": "a point 0.5 of the way from Γ to M", "layer_band_gap_hse06_eV": 0.24, "layer_band_gap_with_spin_orbit_eV": 0.0, "layer_ionisation_energy_eV": 4.59, "layer_electron_affinity_eV": 4.53, "layer_magnetic_order": "none", "layer_thickness_between_outermost_nuclei_Å": 2.75, "layer_strain_when_freed_percent": -2.3, "layer_spacing_in_the_crystal_Å": 5.19, "shortest_contact_between_layers_Å": 3.35}, "ground_state": {"method": "r²SCAN+rVV10", "program": "dft", "energy_above_hull_meV_per_atom": 3, "magnetic_order": "none"}, "notes_on_the_results": {"notes": ["Where the edges lie is less sure than the gap, since other valleys may come close.", "In HSE06, by the DFT code, at the same positions and without spin–orbit coupling, the layer's gap is 0.24 eV, indirect by 0.27 eV. The crystal's gap in HSE06 is zero.", "In the DFT code's r²SCAN+rVV10, the layer's gap is none, or under 0.05 eV, with spin–orbit coupling and 0.06 eV without. The coupling may have inverted the bands, which wasn't tested."]}, "run_times": {"this_property": ["r²SCAN+rVV10 single point, 8 runs (9 atoms, 832 k-points): 11 to 35 s each on 16 vCPUs (AMD EPYC), summing to 3.0 min.", "r²SCAN+rVV10 single point, 3 runs (9 atoms, cell with vacuum): from 12 s (64 k-points) to 17 s (50 k-points) on 4 vCPUs (AMD EPYC), summing to 42 s.", "r²SCAN+rVV10 relaxation in a fixed cell, 4 runs (9 atoms, 64 k-points, cell with vacuum): from 11 s to 12 s (both of those: 4 steps) on 16 vCPUs (AMD EPYC), summing to 45 s.", "r²SCAN+rVV10 single point with band energies, 8 runs (9 atoms, 64 k-points, cell with vacuum): from 10 s (bands at 23 k-points) to 22 s (bands at 55 k-points) on 16 vCPUs (AMD EPYC), summing to 1.9 min.", "HSE06 single point with band energies, 3 runs (9 atoms, 32 k-points, cell with vacuum): from 41 s (bands at 2 k-points) to 52 s (bands at 20 k-points) on 32 vCPUs (AMD EPYC), summing to 2.4 min.", "HSE06 single point with band energies (9 atoms, 96 k-points, bands at 9 k-points): 48 s on 16 vCPUs (AMD EPYC).", "HSE06 single point (9 atoms, 32 k-points, cell with vacuum): 18 s on 32 vCPUs (AMD EPYC).", "HSE06 single point (9 atoms, 96 k-points): 22 s on 16 vCPUs (AMD EPYC).", "r²SCAN+rVV10+SOC single point with band energies (9 atoms, 50 k-points, bands at 12 k-points, cell with vacuum): 21 s on 16 vCPUs (AMD EPYC).", "Together these used 3.4 vCPU-hours."]}}